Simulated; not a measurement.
{"formula": "CoIF2", "space_group": "C2/m", "property": "relaxed structure and formation energy", "method": {"name": "r²SCAN+U+rVV10 (U = 2.3 eV on Co)", "program": "dft", "known_error": "On oxides and halides with a U in our tests, it missed measured formation enthalpies by 0.03 eV per atom and volumes by 2% on average; but in 131 F-rich crystals, r²SCAN+rVV10, mostly without a U, made every volume smaller than the measured one, by 6% on average. Its competing phases and elements may have used any of our builds. Put on one zero, their energies agreed within 0.13 meV per atom in nine of ten, but about one magnetic run in fifty ended in another state."}, "notes": ["A learned potential took the relaxation's first steps, and DFT finished it. No distortion of lower symmetry was looked for, except any that an order of spins or orbitals brings, so the crystal may be unstable against one.", "The values with spin–orbit coupling rest on a further run, with no atom moved and the spins started along c. All the others leave it out.", "The hull is built from a list of measured and predicted phases of these elements, in the same method. Most of those were relaxed by a learned potential and then loosely by DFT, which in a few left the potential's cell as it was.", "The energies of the metals with a U, and of O₂, F₂ and Cl₂, each have a shift that is fitted to measured formation enthalpies.", "In our tests on fluorides of Cr and Co, the method favoured the metal's higher valence by about 0.2 eV per metal atom, which bears on the energy above the hull.", "The states at the Fermi level are averaged over about 0.1 eV.", "The formation energy is relative to Co's fitted energy, solid I₂ and F₂'s fitted energy.", "r²SCAN+U+rVV10 can choose the wrong magnetic order, or give one to a crystal that really has none.", "With a U, an order of the d orbitals can distort a crystal far more than it really does."], "caution": "Some of these results are doubtful; see the notes after them.", "values": {"formation_energy_eV_per_atom": -1.594, "energy_above_hull_meV_per_atom": 161, "band_gap_eV": 0.0, "states_at_fermi_level_per_eV_per_atom": 0.14, "unenhanced_sommerfeld_coefficient_mJ_per_K2_per_mol_of_atoms": 0.33, "density_g_per_cm3": 5.2, "volume_Å3_per_atom": 17.88, "magnetic_order": "antiferromagnetic", "kind_of_order_is_decided_in_this_method": false, "net_moment_μB_per_formula_unit": 0.0, "formation_energy_with_spin_orbit_eV_per_atom": -1.596, "band_gap_with_spin_orbit_eV": 0.0, "states_at_fermi_level_with_spin_orbit_per_eV_per_atom": 0.15, "dimensions_of_bonding": 2, "is_polar": false, "nearest_neighbours_Å": {"Co–F": 2.02, "I–I": 3.2}, "neighbours": {"Co": "6 F (2 at 2.02 and 4 at 2.10 Å)", "I": "6 I (4 at 3.20 and 2 at 3.37 Å)", "F": "3 Co (1 at 2.02 and 2 at 2.10 Å)"}, "shortest_distances_of_other_pairs_Å": {"Co–Co": 3.2}, "lowest_mixture_of_other_formulas": [{"formula": "CoF2", "space_group": "P4_2/mnm", "share_of_atoms": 0.75, "formation_energy_eV_per_atom": -2.341, "structure_is_from": "the Materials Project"}, {"formula": "I2", "share_of_atoms": 0.25}], "energy_above_that_mixture_meV_per_atom": 161}, "structure": {"cell": {"a": 5.443, "b": 3.37, "c": 7.801, "beta": 91.58}, "sites": [["Co", "2a", 0, 0, 0], ["I", "2c", 0, 0, 0.5], ["F", "4i", 0.3394, 0, 0.1129]], "relaxed_in": "r²SCAN+U+rVV10 (U = 2.3 eV on Co)", "before_relaxation": {"source": "a calculated one from the Alexandria database", "space_group": "R-3m", "cell": {"a": 3.264, "c": 28.543}, "sites": [["Co", "3a", 0, 0, 0], ["I", "3b", 0, 0, 0.5], ["F", "6c", 0, 0, 0.3655]]}}, "notes_on_the_results": {"notes": ["The crystal's relaxation began in space group R-3m with 4 atoms in the primitive cell, and didn't keep that symmetry.", "Through its 6 F, Co shares edges with 6 Co. That count leaves out I.", "The strongest bonds, judged by their lengths, form layers, and the shortest contact between those is I–F at 3.55 Å.", "No other structure of this formula was found to lie lower.", "The magnetic order is undecided, since the lowest states are too close to rank with confidence.", "Occupations of the d shells' natural orbitals, out of 1 for each spin, with U = 2.3 eV on Co: Co, majority 1.00 × 5 and minority 1.00 × 2, 0.09, 0.08, 0.03.", "The electrons with a U may settle in several states, and this is the lowest that a search found in this cell. The orbitals with a U have less symmetry than the starting structure, and the atoms were free to follow.", "It has no gap, as the valence and conduction bands overlap, by at least 0.57 eV.", "With spin–orbit coupling it has no gap, as the valence and conduction bands overlap by at least 0.58 eV. Without it there is none, as they overlap by at least 0.57 eV. The two overlaps come from different k-points, so a change in them needn't all be the coupling's.", "The crystal comes out as a metal with its U, which suits insulators: a U favours moments, and an order of charges or orbitals that would open a gap can be missed."]}, "run_times": {"relaxation_and_ground_state": ["The learned potential PET-OMat, first guess at the structure, which DFT may not use (4 atoms): 20 s on 4 vCPUs (AMD EPYC).", "r²SCAN+U+rVV10 single point, 22 runs: from 6 s (4 atoms, 98 k-points, spin-polarised) to 21 s (4 atoms, 1,600 k-points, spin-polarised, light settings) on 4 vCPUs (Intel Xeon), summing to 4.2 min.", "r²SCAN+U+rVV10 single point, 17 runs (spin-polarised, light settings): from 7 s (8 atoms, 216 k-points) to 79 s (16 atoms, 400 k-points) on 16 vCPUs (Intel Xeon), summing to 5.6 min.", "r²SCAN+U+rVV10 search for the lowest filling of the orbitals, 3 runs (spin-polarised, light settings): from 18 s (4 atoms, 49 k-points) to 34 s (4 atoms, 50 k-points) on 4 vCPUs (Intel Xeon), summing to 80 s.", "r²SCAN+U+rVV10 relaxation, 15 runs (spin-polarised): from 15 s (4 atoms, 432 k-points, 7 steps) to 3.4 min (16 atoms, 864 k-points, 17 steps) on 16 vCPUs (Intel Xeon), summing to 18 min.", "r²SCAN+U+rVV10 single point with band energies, 3 runs (16 atoms, 864 k-points, spin-polarised): from 48 s (bands at 37 k-points) to 90 s (bands at 67 k-points) on 16 vCPUs, summing to 3.4 min.", "r²SCAN+U+rVV10 single point with density of states (16 atoms, 75 k-points, 600-point k-mesh for the density of states, spin-polarised): 51 s on 16 vCPUs (Intel Xeon).", "r²SCAN+U+rVV10+SOC single point with density of states (16 atoms, 75 k-points, 600-point k-mesh for the density of states): 73 s on 16 vCPUs (AMD EPYC).", "r²SCAN+U+rVV10+SOC single point with band energies (16 atoms, 75 k-points, bands at 12 k-points): 58 s on 16 vCPUs (Intel Xeon).", "Together these used 8.5 vCPU-hours."]}}